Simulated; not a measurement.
{"formula": "LaPd4As2", "space_group": "P4_2/mnm", "property": "Bader charges", "method": {"name": "r²SCAN, with Bader's analysis of the density", "program": "our DFT code", "known_error": "In our tests on over 100 crystals, our DFT code's and VASP's mean charges of an element differed by 0.01 e in the median, and by about 0.3 e at most, in perchlorates, where our DFT code's match a calculation with all the electrons."}, "notes": ["A Bader charge is not an oxidation state: in a salt it's usually smaller, and in an alloy it also counts how the atoms share the space.", "Our own script averages the atoms' charges, and gives any maximum of the density on a bond between two like atoms of a non-metal or metalloid to those atoms.", "Electrons between the atoms, as in an electride, count as an atom's unless the density has a maximum there."], "values": {"mean_charges_e": {"La": 1.63, "Pd": -0.21, "As": -0.4}, "mean_basin_volumes_Å3": {"La": 20.8, "Pd": 17.0, "As": 18.1}}, "structure": {"cell": {"a": 7.834, "c": 4.071}, "sites": [["La", "2a", 0, 0, 0], ["Pd", "8i", 0.1551, 0.593, 0], ["As", "4f", 0.2808, 0.2808, 0]], "relaxed_in": "r²SCAN", "starting_structure": "a calculated one from the Alexandria database"}, "ground_state": {"method": "r²SCAN", "program": "our DFT code", "energy_above_hull_meV_per_atom": 0, "magnetic_order": "none"}, "run_times": {"this_property": ["Our DFT code, r²SCAN single point with Bader charges (14 atoms, 350 k-points): 46 s on 4 vCPUs (AMD EPYC)."]}}